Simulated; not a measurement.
{"material": "amorphous SiO₂ on Si", "family": "amorphous insulators on silicon, germanium and other cubic channels", "design": {"channel": "Si", "host": "Si", "guest": "Si", "share": 0.5, "nitrogen": 0}, "what": "one periodic stack of amorphous SiO₂ and Si(001), with two interfaces", "formula": "O102Si131", "method": "A stack is periodic, with two abrupt interfaces on Si(001), and has no native oxide, interlayer, hydrogen or fixed charge. The insulator has just enough extra anions to take the electrons of the faces' cut bonds. The insulator was melted and quenched between the faces by the learned potential PET-MAD, with every mass set to 25 u, under restraints that keep the channel whole, its back bonds free of anions, the anions apart and the film unpolarised. Then r²SCAN relaxed it for up to about eight steps at one k-point, with the channel's inner planes held, and lined up the two sides by the potentials at their atoms. The insulator's edges are medians over 6 cells of the glass alone, which PET-MAD quenched and r²SCAN relaxed. They are from PBE0 with 1/ε∞ of exact exchange, in one snapshot of PET-MAD's zero-point and 300 K vibrations. The channel's edges are HSE06's at r²SCAN's lattice, with the valence edge raised as spin–orbit coupling raises r²SCAN's. The code is our DFT code, but for the channel's lattice and spin–orbit shift and the glass's ε∞, which are VASP's.", "check_against_measurements": {"summary": "This method failed its check, against internal photoemission from one group on 12 channels and photoemission from seven groups on silicon. Between channels, a change in the insulator's conduction edge over the channel's valence edge was 0.68 eV off (root mean square), where 0.5 was allowed and predicting no change gives 0.70. A change of insulator was 0.69 eV off for electrons, against 0.64, and 0.87 for holes, against 0.92. Without silica, both were about twice as far off as predicting no change. Against internal photoemission, the conduction edges of insulators other than silica lay 0.5 eV too low on silicon, on average, and 0.5 eV too high on germanium. Barriers for holes were 0.7 eV too high on average, and Al₂O₃'s and HfO₂'s on silicon 0.9 to 2.3 eV too high. Nine of the alloy channels weren't compared, SiGe among them. The channel's gap, which the barrier for electrons subtracts, is unchecked, as are the density, the permittivity and the bonds.", "properties": {}}, "caveats": ["The potential feels no long-range field, and it sets where the ions near the interface end up, and so the interface's dipole. Melting eight pairs again in r²SCAN moved their mean barriers by up to 0.7 eV, and the standard errors leave that out.", "A stack has a gap if r²SCAN gives it over 0.3 eV at its one k-point. The others are averaged in, and the mean is unsound if they are the majority.", "By our own rule, a cell is partly crystallised if its cations' strongest Bragg peak is over half a perfect crystal's. Glassy ones have 0.15 to 0.4 of it, and some lie between.", "The hybrid's gaps of these glasses can miss those of real films by about 2 eV either way. Silica's is 9.9 eV against a measured 8.9 (Afanas'ev and Stesmans, 2000)."], "against_photoemission": "In this design's mean, the insulator's conduction edge over the channel's valence edge is within 0.1 eV of the median of 3 series of measurements (whose values span 0.2 eV), and the barrier for holes is 1.02 eV above the median of 5 series of measurements (whose values span 0.5 eV).", "this_stack": {"electron_barrier_ev": 3.38, "hole_barrier_ev": null, "r2scan_gap_at_one_k_point_ev": 1.2}, "mean_of_all_stacks": {"electron_barrier_ev": 3.196, "hole_barrier_ev": null, "percent_with_a_gap": 100.0}, "partly_crystallised": false, "strongest_bragg_peak_of_the_cations": 0.266, "mean_atom_of_the_channel_faces": {"bonds_to_insulator_anions": 2.0, "bonds_to_insulator_cations": 0.0, "bonds_along_the_face": 0.0, "share_with_under_four_bonds": 0.0}, "largest_force_left_ev_angstrom": 0.106, "quench_ps": 13.8, "structure_from_learned_potential": {"lattice_angstrom": [[10.88, 0.0, 0.0], [0.0, 10.88, 0.0], [0.0, 0.0, 32.227]], "sites_fractional": [["Si", 0.0218, 0.0069, 0.4287], ["Si", 0.2409, 0.2047, 0.4287], ["Si", 0.9718, 0.4835, 0.4195], ["Si", 0.2666, 0.7554, 0.4135], ["Si", 0.4747, 0.9596, 0.4219], ["Si", 0.7728, 0.2725, 0.4158], ["Si", 0.4897, 0.5197, 0.421], ["Si", 0.71, 0.7115, 0.4262], ["Si", 0.1323, 0.3679, 0.387], ["Si", 0.376, 0.1138, 0.3811], ["Si", 0.1145, 0.8693, 0.3806], ["Si", 0.3745, 0.6221, 0.3717], ["Si", 0.614, 0.3757, 0.3809], ["Si", 0.8806, 0.1161, 0.3825], ["Si", 0.6263, 0.8655, 0.3819], ["Si", 0.8595, 0.6203, 0.3796], ["Si", 0.0041, 0.2482, 0.3403], ["Si", 0.2449, 0.9948, 0.3382], ["Si", 0.991, 0.7456, 0.3385], ["Si", 0.2432, 0.4903, 0.3378], ["Si", 0.4958, 0.2457, 0.3388], ["Si", 0.75, 0.9965, 0.3398], ["Si", 0.5037, 0.752, 0.3355], ["Si", 0.7402, 0.496, 0.3368], ["Si", 0.125, 0.125, 0.2954], ["Si", 0.375, 0.375, 0.2954], ["Si", 0.125, 0.625, 0.2954], ["Si", 0.375, 0.875, 0.2954], ["Si", 0.625, 0.125, 0.2954], ["Si", 0.875, 0.375, 0.2954], ["Si", 0.625, 0.625, 0.2954], ["Si", 0.875, 0.875, 0.2954], ["Si", 0.0, 0.0, 0.2532], ["Si", 0.25, 0.25, 0.2532], ["Si", 0.0, 0.5, 0.2532], ["Si", 0.25, 0.75, 0.2532], ["Si", 0.5, 0.0, 0.2532], ["Si", 0.75, 0.25, 0.2532], ["Si", 0.5, 0.5, 0.2532], ["Si", 0.75, 0.75, 0.2532], ["Si", 0.125, 0.375, 0.211], ["Si", 0.375, 0.125, 0.211], ["Si", 0.125, 0.875, 0.211], ["Si", 0.375, 0.625, 0.211], ["Si", 0.625, 0.375, 0.211], ["Si", 0.875, 0.125, 0.211], ["Si", 0.625, 0.875, 0.211], ["Si", 0.875, 0.625, 0.211], ["Si", 0.0, 0.25, 0.1688], ["Si", 0.25, 0.0, 0.1688], ["Si", 0.0, 0.75, 0.1688], ["Si", 0.25, 0.5, 0.1688], ["Si", 0.5, 0.25, 0.1688], ["Si", 0.75, 0.0, 0.1688], ["Si", 0.5, 0.75, 0.1688], ["Si", 0.75, 0.5, 0.1688], ["Si", 0.125, 0.125, 0.1266], ["Si", 0.375, 0.375, 0.1266], ["Si", 0.125, 0.625, 0.1266], ["Si", 0.375, 0.875, 0.1266], ["Si", 0.625, 0.125, 0.1266], ["Si", 0.875, 0.375, 0.1266], ["Si", 0.625, 0.625, 0.1266], ["Si", 0.875, 0.875, 0.1266], ["Si", 0.9879, 0.0132, 0.0874], ["Si", 0.2552, 0.2515, 0.0813], ["Si", 0.0052, 0.4956, 0.0826], ["Si", 0.2526, 0.7492, 0.0851], ["Si", 0.501, 0.0048, 0.0838], ["Si", 0.7478, 0.2544, 0.0821], ["Si", 0.4929, 0.5082, 0.0832], ["Si", 0.7617, 0.7408, 0.0885], ["Si", 0.1342, 0.3818, 0.0368], ["Si", 0.3884, 0.1317, 0.0366], ["Si", 0.1284, 0.8947, 0.0536], ["Si", 0.3721, 0.6354, 0.0367], ["Si", 0.6275, 0.3929, 0.0417], ["Si", 0.8744, 0.1311, 0.0386], ["Si", 0.6485, 0.8792, 0.0519], ["Si", 0.8831, 0.6264, 0.0424], ["Si", 0.0203, 0.2376, 0.9979], ["Si", 0.2199, 0.0285, 0.006], ["Si", 0.0101, 0.7738, 0.0115], ["Si", 0.2805, 0.4809, 0.9892], ["Si", 0.5019, 0.2847, 0.9958], ["Si", 0.7927, 0.9567, 0.0032], ["Si", 0.5278, 0.7665, 0.0093], ["Si", 0.7199, 0.5518, 0.0007], ["O", 0.3181, 0.5376, 0.798], ["O", 0.8395, 0.55, 0.8182], ["O", 0.6352, 0.4848, 0.6301], ["Si", 0.4991, 0.9477, 0.52], ["O", 0.8847, 0.2959, 0.809], ["Si", 0.797, 0.4985, 0.5416], ["O", 0.6377, 0.4862, 0.7108], ["Si", 0.7345, 0.7739, 0.5223], ["O", 0.8089, 0.3556, 0.6733], ["O", 0.7898, 0.3911, 0.5778], ["Si", 0.0981, 0.969, 0.6692], ["O", 0.5241, 0.3028, 0.5027], ["Si", 0.8844, 0.3279, 0.7163], ["O", 0.7519, 0.7566, 0.4722], ["O", 0.5338, 0.5781, 0.816], ["O", 0.705, 0.2199, 0.457], ["O", 0.6991, 0.1417, 0.8044], ["Si", 0.3824, 0.7259, 0.563], ["O", 0.3896, 0.3787, 0.9853], ["O", 0.6188, 0.5002, 0.8898], ["O", 0.4622, 0.2394, 0.7989], ["O", 0.3418, 0.7412, 0.9423], ["O", 0.5036, 0.8893, 0.9789], ["O", 0.1406, 0.8222, 0.9056], ["Si", 0.5909, 0.9333, 0.9402], ["Si", 0.207, 0.9166, 0.8735], ["Si", 0.1775, 0.5167, 0.8101], ["Si", 0.0324, 0.0954, 0.5873], ["Si", 0.2696, 0.4776, 0.6573], ["Si", 0.8357, 0.1714, 0.7854], ["O", 0.565, 0.8205, 0.9084], ["O", 0.4862, 0.0476, 0.658], ["Si", 0.53, 0.1817, 0.6387], ["O", 0.6227, 0.869, 0.5326], ["O", 0.1145, 0.8266, 0.6544], ["O", 0.9824, 0.9429, 0.4726], ["O", 0.4566, 0.0884, 0.5326], ["Si", 0.7713, 0.2396, 0.5803], ["Si", 0.8102, 0.4219, 0.7952], ["O", 0.4067, 0.9209, 0.723], ["O", 0.9423, 0.5318, 0.536], ["O", 0.7368, 0.7746, 0.8168], ["O", 0.0137, 0.8323, 0.7678], ["O", 0.7971, 0.9115, 0.7472], ["O", 0.5698, 0.2817, 0.6739], ["O", 0.579, 0.2623, 0.9529], ["O", 0.0094, 0.2215, 0.8784], ["O", 0.3887, 0.4923, 0.459], ["O", 0.5764, 0.9144, 0.7796], ["O", 0.054, 0.7472, 0.516], ["Si", 0.9403, 0.9507, 0.7516], ["Si", 0.9013, 0.274, 0.9085], ["O", 0.0111, 0.9883, 0.7095], ["Si", 0.4228, 0.7807, 0.9013], ["Si", 0.6711, 0.2899, 0.4995], ["Si", 0.526, 0.5885, 0.6327], ["O", 0.2432, 0.9352, 0.9678], ["O", 0.0235, 0.0331, 0.6323], ["O", 0.5602, 0.0583, 0.9156], ["O", 0.7664, 0.5052, 0.9559], ["Si", 0.4292, 0.9114, 0.7722], ["O", 0.9606, 0.2891, 0.9549], ["Si", 0.8296, 0.6834, 0.8412], ["Si", 0.6964, 0.8296, 0.772], ["O", 0.8209, 0.2059, 0.7363], ["Si", 0.1569, 0.1937, 0.8744], ["O", 0.1245, 0.1324, 0.988], ["O", 0.2392, 0.6838, 0.4567], ["O", 0.5686, 0.6824, 0.6693], ["O", 0.0418, 0.9894, 0.5506], ["O", 0.3221, 0.2941, 0.5466], ["Si", 0.4238, 0.6332, 0.7863], ["Si", 0.6639, 0.3988, 0.671], ["O", 0.4131, 0.5048, 0.6492], ["O", 0.5154, 0.9678, 0.4703], ["O", 0.6724, 0.7115, 0.7428], ["O", 0.1593, 0.1752, 0.588], ["O", 0.1586, 0.8813, 0.8282], ["O", 0.3989, 0.4299, 0.8756], ["Si", 0.3262, 0.1753, 0.7932], ["O", 0.2285, 0.2074, 0.8302], ["Si", 0.9874, 0.8833, 0.5195], ["Si", 0.1643, 0.3386, 0.7362], ["O", 0.7299, 0.6359, 0.5441], ["O", 0.4024, 0.2228, 0.6161], ["Si", 0.2069, 0.8016, 0.9497], ["O", 0.6194, 0.6601, 0.989], ["Si", 0.5862, 0.6248, 0.7152], ["O", 0.4915, 0.6691, 0.5923], ["O", 0.9965, 0.5726, 0.4592], ["O", 0.3599, 0.8656, 0.4259], ["Si", 0.2989, 0.5807, 0.4871], ["Si", 0.2757, 0.2684, 0.5937], ["Si", 0.2321, 0.7485, 0.6386], ["O", 0.397, 0.8633, 0.5433], ["O", 0.354, 0.8927, 0.8779], ["O", 0.8499, 0.4055, 0.8915], ["O", 0.3864, 0.7783, 0.7915], ["O", 0.7313, 0.4273, 0.5025], ["O", 0.3833, 0.6355, 0.5233], ["O", 0.8786, 0.3701, 0.4313], ["O", 0.9359, 0.0608, 0.7866], ["Si", 0.7585, 0.5158, 0.9061], ["Si", 0.3739, 0.9606, 0.6762], ["O", 0.7269, 0.9587, 0.9578], ["Si", 0.6012, 0.2502, 0.8176], ["O", 0.2539, 0.2257, 0.7518], ["O", 0.8532, 0.8504, 0.5377], ["O", 0.3561, 0.0279, 0.7924], ["O", 0.7248, 0.2, 0.5345], ["Si", 0.2614, 0.4297, 0.8955], ["O", 0.1752, 0.5284, 0.5098], ["O", 0.9547, 0.7609, 0.8445], ["O", 0.1757, 0.0534, 0.888], ["O", 0.6586, 0.1867, 0.6101], ["O", 0.2446, 0.5029, 0.9399], ["O", 0.2075, 0.6132, 0.658], ["O", 0.2538, 0.7269, 0.5889], ["O", 0.9067, 0.1778, 0.5852], ["O", 0.4222, 0.6568, 0.876], ["O", 0.1135, 0.7212, 0.978], ["O", 0.2427, 0.4133, 0.7016], ["Si", 0.0423, 0.5991, 0.5063], ["O", 0.5973, 0.6153, 0.4366], ["O", 0.5885, 0.248, 0.8679], ["O", 0.1261, 0.416, 0.7776], ["O", 0.226, 0.3877, 0.6194], ["O", 0.1679, 0.4795, 0.8592], ["O", 0.855, 0.4421, 0.7476], ["O", 0.4545, 0.6154, 0.7379], ["Si", 0.405, 0.2196, 0.5134], ["Si", 0.0626, 0.7803, 0.8112], ["O", 0.3535, 0.8305, 0.6514], ["O", 0.9098, 0.8688, 0.9913], ["O", 0.2244, 0.2885, 0.9059], ["O", 0.1262, 0.1116, 0.4387], ["O", 0.1137, 0.646, 0.8019], ["O", 0.6667, 0.3779, 0.8022], ["O", 0.0329, 0.3042, 0.7136], ["Si", 0.6292, 0.1904, 0.9118], ["O", 0.3203, 0.2111, 0.4718], ["Si", 0.4984, 0.536, 0.8634], ["O", 0.7796, 0.186, 0.9126], ["O", 0.2371, 0.026, 0.6753], ["O", 0.7988, 0.6495, 0.8891]]}, "structure_after_r2scan": {"lattice_angstrom": [[10.88, 0.0, 0.0], [0.0, 10.88, 0.0], [0.0, 0.0, 32.227]], "sites_fractional": [["Si", 0.0204, 0.0078, 0.4276], ["Si", 0.2381, 0.2051, 0.427], ["Si", 0.9711, 0.4828, 0.4181], ["Si", 0.2671, 0.7569, 0.4127], ["Si", 0.4741, 0.9601, 0.4205], ["Si", 0.7726, 0.2732, 0.4144], ["Si", 0.4897, 0.5199, 0.4193], ["Si", 0.7089, 0.7106, 0.4247], ["Si", 0.1329, 0.3689, 0.3868], ["Si", 0.375, 0.1144, 0.3804], ["Si", 0.1139, 0.8694, 0.3807], ["Si", 0.3742, 0.6239, 0.3708], ["Si", 0.6133, 0.3756, 0.3803], ["Si", 0.88, 0.1165, 0.3819], ["Si", 0.6272, 0.8666, 0.3815], ["Si", 0.8594, 0.6206, 0.379], ["Si", 0.0047, 0.2485, 0.3399], ["Si", 0.2447, 0.9941, 0.3378], ["Si", 0.9912, 0.7459, 0.3381], ["Si", 0.2433, 0.4908, 0.3373], ["Si", 0.4954, 0.2456, 0.3382], ["Si", 0.7503, 0.9969, 0.3391], ["Si", 0.5046, 0.753, 0.335], ["Si", 0.74, 0.4961, 0.3364], ["Si", 0.125, 0.125, 0.2954], ["Si", 0.375, 0.375, 0.2954], ["Si", 0.125, 0.625, 0.2954], ["Si", 0.375, 0.875, 0.2954], ["Si", 0.625, 0.125, 0.2954], ["Si", 0.875, 0.375, 0.2954], ["Si", 0.625, 0.625, 0.2954], ["Si", 0.875, 0.875, 0.2954], ["Si", 0.0, 0.0, 0.2532], ["Si", 0.25, 0.25, 0.2532], ["Si", 0.0, 0.5, 0.2532], ["Si", 0.25, 0.75, 0.2532], ["Si", 0.5, 0.0, 0.2532], ["Si", 0.75, 0.25, 0.2532], ["Si", 0.5, 0.5, 0.2532], ["Si", 0.75, 0.75, 0.2532], ["Si", 0.125, 0.375, 0.211], ["Si", 0.375, 0.125, 0.211], ["Si", 0.125, 0.875, 0.211], ["Si", 0.375, 0.625, 0.211], ["Si", 0.625, 0.375, 0.211], ["Si", 0.875, 0.125, 0.211], ["Si", 0.625, 0.875, 0.211], ["Si", 0.875, 0.625, 0.211], ["Si", 0.0, 0.25, 0.1688], ["Si", 0.25, 0.0, 0.1688], ["Si", 0.0, 0.75, 0.1688], ["Si", 0.25, 0.5, 0.1688], ["Si", 0.5, 0.25, 0.1688], ["Si", 0.75, 0.0, 0.1688], ["Si", 0.5, 0.75, 0.1688], ["Si", 0.75, 0.5, 0.1688], ["Si", 0.125, 0.125, 0.1266], ["Si", 0.375, 0.375, 0.1266], ["Si", 0.125, 0.625, 0.1266], ["Si", 0.375, 0.875, 0.1266], ["Si", 0.625, 0.125, 0.1266], ["Si", 0.875, 0.375, 0.1266], ["Si", 0.625, 0.625, 0.1266], ["Si", 0.875, 0.875, 0.1266], ["Si", 0.9883, 0.0118, 0.0873], ["Si", 0.2546, 0.2504, 0.0807], ["Si", 0.0045, 0.4948, 0.0823], ["Si", 0.2525, 0.7479, 0.0848], ["Si", 0.5003, 0.0044, 0.0839], ["Si", 0.7471, 0.254, 0.082], ["Si", 0.4927, 0.5065, 0.0826], ["Si", 0.7611, 0.7408, 0.0885], ["Si", 0.1292, 0.3772, 0.0355], ["Si", 0.3856, 0.1272, 0.0354], ["Si", 0.1262, 0.891, 0.0532], ["Si", 0.3678, 0.6305, 0.0356], ["Si", 0.6253, 0.3888, 0.0405], ["Si", 0.87, 0.1268, 0.0383], ["Si", 0.6437, 0.8756, 0.0519], ["Si", 0.8796, 0.6237, 0.042], ["Si", 0.0159, 0.2303, 0.9971], ["Si", 0.2163, 0.0232, 0.0049], ["Si", 0.0046, 0.7723, 0.0116], ["Si", 0.2752, 0.4736, 0.9878], ["Si", 0.4982, 0.2807, 0.9945], ["Si", 0.7865, 0.9527, 0.0031], ["Si", 0.5246, 0.7597, 0.0094], ["Si", 0.7173, 0.548, 0.0], ["O", 0.3159, 0.5255, 0.7957], ["O", 0.8262, 0.5396, 0.8156], ["O", 0.6288, 0.4784, 0.6281], ["Si", 0.4981, 0.9474, 0.5182], ["O", 0.8744, 0.286, 0.807], ["Si", 0.7945, 0.4971, 0.5397], ["O", 0.6359, 0.48, 0.7086], ["Si", 0.7329, 0.7728, 0.5208], ["O", 0.8029, 0.3468, 0.6709], ["O", 0.7865, 0.3894, 0.576], ["Si", 0.0954, 0.9656, 0.6674], ["O", 0.5213, 0.3006, 0.5006], ["Si", 0.8794, 0.3185, 0.7136], ["O", 0.7516, 0.7557, 0.4708], ["O", 0.5292, 0.5719, 0.8158], ["O", 0.7051, 0.2187, 0.4555], ["O", 0.6911, 0.1306, 0.8007], ["Si", 0.3816, 0.7224, 0.5603], ["O", 0.3863, 0.3738, 0.9829], ["O", 0.6138, 0.4851, 0.8887], ["O", 0.4537, 0.2259, 0.7962], ["O", 0.3335, 0.7345, 0.9417], ["O", 0.4961, 0.8809, 0.9785], ["O", 0.1341, 0.8134, 0.9042], ["Si", 0.5836, 0.9263, 0.9402], ["Si", 0.2012, 0.904, 0.8714], ["Si", 0.1744, 0.506, 0.8072], ["Si", 0.0279, 0.0944, 0.5862], ["Si", 0.264, 0.4759, 0.6549], ["Si", 0.8286, 0.1614, 0.7829], ["O", 0.5591, 0.8133, 0.9082], ["O", 0.4818, 0.0424, 0.6555], ["Si", 0.5245, 0.1776, 0.6366], ["O", 0.6213, 0.8684, 0.5311], ["O", 0.1104, 0.8257, 0.6499], ["O", 0.9815, 0.944, 0.472], ["O", 0.4519, 0.0867, 0.5315], ["Si", 0.7666, 0.238, 0.5784], ["Si", 0.7994, 0.4111, 0.7927], ["O", 0.4078, 0.9095, 0.7198], ["O", 0.94, 0.5302, 0.5343], ["O", 0.7376, 0.7703, 0.8147], ["O", 0.0028, 0.8214, 0.7668], ["O", 0.7911, 0.9064, 0.7446], ["O", 0.5634, 0.2764, 0.6724], ["O", 0.5726, 0.2576, 0.9506], ["O", 0.001, 0.2096, 0.8762], ["O", 0.3872, 0.4901, 0.4567], ["O", 0.5706, 0.9037, 0.7782], ["O", 0.0528, 0.7461, 0.515], ["Si", 0.9351, 0.9421, 0.7499], ["Si", 0.8952, 0.264, 0.9072], ["O", 0.01, 0.9781, 0.7084], ["Si", 0.4174, 0.7712, 0.9012], ["Si", 0.6683, 0.2883, 0.4976], ["Si", 0.5223, 0.585, 0.6308], ["O", 0.2358, 0.9313, 0.9658], ["O", 0.021, 0.0372, 0.6321], ["O", 0.552, 0.0503, 0.9152], ["O", 0.7626, 0.4997, 0.955], ["Si", 0.4239, 0.9004, 0.7694], ["O", 0.9557, 0.2778, 0.9533], ["Si", 0.8228, 0.6722, 0.8393], ["Si", 0.693, 0.8228, 0.7701], ["O", 0.8181, 0.1953, 0.7336], ["Si", 0.1484, 0.1825, 0.8708], ["O", 0.1204, 0.1262, 0.9866], ["O", 0.2383, 0.6832, 0.4555], ["O", 0.5669, 0.6768, 0.6677], ["O", 0.0385, 0.9865, 0.5505], ["O", 0.3207, 0.2933, 0.5451], ["Si", 0.4206, 0.6233, 0.7848], ["Si", 0.6586, 0.3924, 0.6689], ["O", 0.4074, 0.5043, 0.6473], ["O", 0.5168, 0.9715, 0.4689], ["O", 0.6713, 0.7034, 0.7413], ["O", 0.1549, 0.1743, 0.5858], ["O", 0.1532, 0.8666, 0.826], ["O", 0.3927, 0.4191, 0.8735], ["Si", 0.3173, 0.164, 0.7895], ["O", 0.2181, 0.1959, 0.826], ["Si", 0.9853, 0.8817, 0.5184], ["Si", 0.1595, 0.3308, 0.7329], ["O", 0.7277, 0.6345, 0.5426], ["O", 0.3964, 0.2197, 0.6148], ["Si", 0.1994, 0.7965, 0.9488], ["O", 0.6173, 0.6565, 0.9878], ["Si", 0.5846, 0.6183, 0.7135], ["O", 0.4895, 0.6662, 0.5904], ["O", 0.9954, 0.572, 0.4579], ["O", 0.3608, 0.8648, 0.4268], ["Si", 0.2973, 0.5778, 0.485], ["Si", 0.2714, 0.2668, 0.5916], ["Si", 0.2275, 0.7454, 0.635], ["O", 0.3964, 0.86, 0.5409], ["O", 0.3481, 0.8788, 0.8755], ["O", 0.8461, 0.3971, 0.8904], ["O", 0.38, 0.768, 0.789], ["O", 0.7285, 0.4255, 0.5009], ["O", 0.3836, 0.6312, 0.5211], ["O", 0.8776, 0.3704, 0.4309], ["O", 0.9303, 0.0521, 0.7849], ["Si", 0.7531, 0.506, 0.9052], ["Si", 0.3714, 0.9535, 0.6738], ["O", 0.7193, 0.9534, 0.9577], ["Si", 0.5925, 0.2374, 0.8151], ["O", 0.2486, 0.2166, 0.7477], ["O", 0.8513, 0.8485, 0.5366], ["O", 0.3468, 0.0163, 0.7883], ["O", 0.72, 0.198, 0.5329], ["Si", 0.2546, 0.4195, 0.8933], ["O", 0.1738, 0.5268, 0.5084], ["O", 0.9536, 0.7398, 0.843], ["O", 0.1708, 0.0425, 0.8842], ["O", 0.653, 0.1858, 0.6082], ["O", 0.2369, 0.4913, 0.9379], ["O", 0.2007, 0.611, 0.6551], ["O", 0.2519, 0.7224, 0.5857], ["O", 0.9014, 0.175, 0.5838], ["O", 0.4196, 0.6446, 0.8774], ["O", 0.1046, 0.7184, 0.9771], ["O", 0.2368, 0.4099, 0.699], ["Si", 0.0412, 0.5981, 0.5049], ["O", 0.5957, 0.6155, 0.4359], ["O", 0.5807, 0.2345, 0.8653], ["O", 0.1227, 0.4047, 0.775], ["O", 0.2217, 0.3864, 0.6169], ["O", 0.1632, 0.4715, 0.8564], ["O", 0.8487, 0.4307, 0.7455], ["O", 0.4539, 0.6071, 0.7366], ["Si", 0.4024, 0.2181, 0.5116], ["Si", 0.0575, 0.766, 0.8088], ["O", 0.3494, 0.8251, 0.6484], ["O", 0.9047, 0.8667, 0.9909], ["O", 0.2173, 0.2774, 0.9019], ["O", 0.1229, 0.1136, 0.4383], ["O", 0.112, 0.6349, 0.7967], ["O", 0.6559, 0.3661, 0.7991], ["O", 0.0279, 0.2974, 0.7102], ["Si", 0.6215, 0.1818, 0.9101], ["O", 0.3165, 0.2105, 0.4705], ["Si", 0.4937, 0.525, 0.8629], ["O", 0.772, 0.1779, 0.9104], ["O", 0.2351, 0.0194, 0.6745], ["O", 0.7884, 0.6401, 0.8869]]}, "definitions": "The barrier for holes is the channel's valence edge less the insulator's, and that for electrons is the insulator's conduction edge less the channel's. By our own rule, the glass's valence edge passes over one filled level for every 20 anions, which in oxides usually puts it 0.2 to 0.7 eV under the highest, and with nitrogen can put it further. Its conduction edge passes over up to as many empty levels that are spread over fewer than ten atoms.", "notes_on_the_results": {"why_null": "The main method's barriers for holes are left null, as their mean misses the measurements on this pair by over 1 eV. So are any other method's that miss by as much, and any estimate that is made from them."}, "run_times": ["r²SCAN and HSE06 on the channel's crystal in our DFT code (8 atoms): 26 s on 16 vCPUs (Intel Xeon).", "melt, quench and vibrations of the glass with PET-MAD, 6 runs (117 atoms): 2,438 to 2,602 s each on 4 vCPUs (AMD EPYC).", "r²SCAN relaxation of the glass in our DFT code, 6 runs (117 atoms): 114 to 294 s each on 16 vCPUs (AMD EPYC, Intel Xeon).", "levels of the glass in our DFT code, once with HSE06 and twice with dielectric-dependent PBE0, 6 runs (117 atoms): 205 to 374 s each on 16 vCPUs (AMD EPYC, Intel Xeon).", "melt and quench of the insulator on the channel with PET-MAD, 10 runs (233 atoms): 681 to 1,278 s each on 16 vCPUs (AMD EPYC, Intel Xeon).", "r²SCAN relaxation of the stack in our DFT code, 10 runs (233 atoms): 61 to 306 s each on 16 vCPUs (AMD EPYC, Intel Xeon)."]}